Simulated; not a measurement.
{"formula": "K2CdCl3F", "space_group": "Immm", "property": "Bader charges", "method": {"name": "r²SCAN+rVV10, with Bader's analysis of the density", "program": "our DFT code", "known_error": "In our tests on over 100 crystals, our DFT code's and VASP's mean charges of an element differed by 0.01 e in the median, and by about 0.3 e at most, in perchlorates, where our DFT code's match a calculation with all the electrons."}, "notes": ["Sites are numbered by element in the order of the structure's list, and are given only where an element's atoms differ by 0.05 e or more.", "A Bader charge is not an oxidation state: in a salt it's usually smaller, and in an alloy it also counts how the atoms share the space.", "Our own script averages the atoms' charges, and gives any maximum of the density on a bond between two like atoms of a non-metal or metalloid to those atoms.", "The remaining notes are on the crystal's structure and ground state.", "The gap of a halide in r²SCAN+rVV10 is typically 25 to 35% too narrow, by our tests."], "structure": {"cell": {"a": 4.356, "b": 5.111, "c": 15.972}, "sites": [["K", "4i", 0, 0, 0.3569], ["Cd", "2a", 0, 0, 0], ["Cl", "2d", 0.5, 0, 0.5], ["Cl", "4i", 0, 0, 0.1647], ["F", "2b", 0, 0.5, 0.5]], "relaxed_in": "r²SCAN+rVV10", "starting_structure": "a calculated one from the Alexandria database"}, "values": {"mean_charges_e": {"K": 0.87, "Cd": 1.32, "Cl": -0.76, "F": -0.8}, "charges_of_unlike_sites_e": {"Cl1": -0.72, "Cl2": -0.78}, "mean_basin_volumes_Å3": {"K": 21.7, "Cd": 14.5, "Cl": 34.0, "F": 16.7}}, "ground_state": {"method": "r²SCAN+rVV10", "program": "our DFT code", "energy_above_hull_meV_per_atom": 35, "magnetic_order": "none"}, "run_times": {"this_property": ["Our DFT code, r²SCAN+rVV10 single point with Bader charges (7 atoms, 240 k-points): 23 s on 4 vCPUs (Intel Xeon)."]}}